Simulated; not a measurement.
{"material": "amorphous Mg₂Y₂O₅ on Ge", "family": "amorphous insulators on silicon, germanium and other cubic channels", "design": {"channel": "Ge", "host": "Y", "guest": "Mg", "share": 0.5, "nitrogen": 0}, "what": "one periodic stack of amorphous Mg₂Y₂O₅ and Ge(001), with two interfaces", "formula": "Mg30Y30Ge88O91", "method": "A stack is periodic, with two abrupt interfaces on Ge(001), and has no native oxide, interlayer, hydrogen or fixed charge. The insulator has just enough extra anions to take the electrons of the faces' cut bonds. The insulator was melted and quenched between the faces by the learned potential PET-MAD, with every mass set to 25 u, under restraints that keep the channel whole, its back bonds free of anions, the anions apart and the film unpolarised. Then r²SCAN relaxed it for up to about eight steps at one k-point, with the channel's inner planes held, and lined up the two sides by the potentials at their atoms. The insulator's edges are medians over 6 cells of the glass alone, which PET-MAD quenched and r²SCAN relaxed. They are from PBE0 with 1/ε∞ of exact exchange, in one snapshot of PET-MAD's zero-point and 300 K vibrations. The channel's edges are HSE06's at r²SCAN's lattice, with the valence edge raised as spin–orbit coupling raises r²SCAN's. The code is our DFT code, but for the channel's lattice and spin–orbit shift and the glass's ε∞, which are VASP's.", "check_against_measurements": {"summary": "This method failed its check, against internal photoemission from one group on 12 channels and photoemission from seven groups on silicon. Between channels, a change in the insulator's conduction edge over the channel's valence edge was 0.68 eV off (root mean square), where 0.5 was allowed and predicting no change gives 0.70. A change of insulator was 0.69 eV off for electrons, against 0.64, and 0.87 for holes, against 0.92. Without silica, both were about twice as far off as predicting no change. Against internal photoemission, the conduction edges of insulators other than silica lay 0.5 eV too low on silicon, on average, and 0.5 eV too high on germanium. Barriers for holes were 0.7 eV too high on average, and Al₂O₃'s and HfO₂'s on silicon 0.9 to 2.3 eV too high. Nine of the alloy channels weren't compared, SiGe among them. The channel's gap, which the barrier for electrons subtracts, is unchecked, as are the density, the permittivity and the bonds.", "properties": {}}, "caveats": ["The potential feels no long-range field, and it sets where the ions near the interface end up, and so the interface's dipole. Melting eight pairs again in r²SCAN moved their mean barriers by up to 0.7 eV, and the standard errors leave that out.", "A stack has a gap if r²SCAN gives it over 0.3 eV at its one k-point. The others are averaged in, and the mean is unsound if they are the majority.", "By our own rule, a cell is partly crystallised if its cations' strongest Bragg peak is over half a perfect crystal's. Glassy ones have 0.15 to 0.4 of it, and some lie between.", "The hybrid's gaps of these glasses can miss those of real films by about 2 eV either way. Silica's is 9.9 eV against a measured 8.9 (Afanas'ev and Stesmans, 2000)."], "this_stack": {"electron_barrier_ev": 2.329, "hole_barrier_ev": 2.718, "r2scan_gap_at_one_k_point_ev": 0.897}, "mean_of_all_stacks": {"electron_barrier_ev": 2.555, "hole_barrier_ev": 2.498, "percent_with_a_gap": 90.0}, "partly_crystallised": false, "strongest_bragg_peak_of_the_cations": 0.164, "mean_atom_of_the_channel_faces": {"bonds_to_insulator_anions": 2.062, "bonds_to_insulator_cations": 0.125, "bonds_along_the_face": 0.0, "share_with_under_four_bonds": 0.0}, "largest_force_left_ev_angstrom": 0.096, "quench_ps": 13.8, "structure_from_learned_potential": {"lattice_angstrom": [[11.361, 0.0, 0.0], [0.0, 11.361, 0.0], [0.0, 0.0, 32.446]], "sites_fractional": [["Ge", 0.0065, 0.0118, 0.4426], ["Ge", 0.2229, 0.2383, 0.4378], ["Ge", 0.9825, 0.4684, 0.439], ["Ge", 0.2733, 0.7718, 0.4364], ["Ge", 0.4909, 0.9916, 0.4389], ["Ge", 0.768, 0.2718, 0.4327], ["Ge", 0.5214, 0.5184, 0.4369], ["Ge", 0.7191, 0.7365, 0.4421], ["Ge", 0.1183, 0.3729, 0.3914], ["Ge", 0.3764, 0.1335, 0.3969], ["Ge", 0.1201, 0.8751, 0.3968], ["Ge", 0.3789, 0.6257, 0.3942], ["Ge", 0.6292, 0.3854, 0.3917], ["Ge", 0.8763, 0.122, 0.394], ["Ge", 0.6225, 0.8729, 0.3941], ["Ge", 0.8718, 0.626, 0.4007], ["Ge", 0.9976, 0.2456, 0.3488], ["Ge", 0.2501, 0.0023, 0.3526], ["Ge", 0.9971, 0.7474, 0.3536], ["Ge", 0.2505, 0.5007, 0.3514], ["Ge", 0.5019, 0.2533, 0.3515], ["Ge", 0.7493, 0.9984, 0.3513], ["Ge", 0.4987, 0.7506, 0.3496], ["Ge", 0.7567, 0.5072, 0.3504], ["Ge", 0.125, 0.125, 0.3064], ["Ge", 0.375, 0.375, 0.3064], ["Ge", 0.125, 0.625, 0.3064], ["Ge", 0.375, 0.875, 0.3064], ["Ge", 0.625, 0.125, 0.3064], ["Ge", 0.875, 0.375, 0.3064], ["Ge", 0.625, 0.625, 0.3064], ["Ge", 0.875, 0.875, 0.3064], ["Ge", 0.0, 0.0, 0.2626], ["Ge", 0.25, 0.25, 0.2626], ["Ge", 0.0, 0.5, 0.2626], ["Ge", 0.25, 0.75, 0.2626], ["Ge", 0.5, 0.0, 0.2626], ["Ge", 0.75, 0.25, 0.2626], ["Ge", 0.5, 0.5, 0.2626], ["Ge", 0.75, 0.75, 0.2626], ["Ge", 0.125, 0.375, 0.2188], ["Ge", 0.375, 0.125, 0.2188], ["Ge", 0.125, 0.875, 0.2188], ["Ge", 0.375, 0.625, 0.2188], ["Ge", 0.625, 0.375, 0.2188], ["Ge", 0.875, 0.125, 0.2188], ["Ge", 0.625, 0.875, 0.2188], ["Ge", 0.875, 0.625, 0.2188], ["Ge", 0.0, 0.25, 0.1751], ["Ge", 0.25, 0.0, 0.1751], ["Ge", 0.0, 0.75, 0.1751], ["Ge", 0.25, 0.5, 0.1751], ["Ge", 0.5, 0.25, 0.1751], ["Ge", 0.75, 0.0, 0.1751], ["Ge", 0.5, 0.75, 0.1751], ["Ge", 0.75, 0.5, 0.1751], ["Ge", 0.125, 0.125, 0.1313], ["Ge", 0.375, 0.375, 0.1313], ["Ge", 0.125, 0.625, 0.1313], ["Ge", 0.375, 0.875, 0.1313], ["Ge", 0.625, 0.125, 0.1313], ["Ge", 0.875, 0.375, 0.1313], ["Ge", 0.625, 0.625, 0.1313], ["Ge", 0.875, 0.875, 0.1313], ["Ge", 0.9979, 0.0044, 0.087], ["Ge", 0.2533, 0.2513, 0.0847], ["Ge", 0.0025, 0.4942, 0.0878], ["Ge", 0.2539, 0.7505, 0.0871], ["Ge", 0.5037, 0.9971, 0.0848], ["Ge", 0.7533, 0.2525, 0.0849], ["Ge", 0.5025, 0.4913, 0.086], ["Ge", 0.7487, 0.7524, 0.0866], ["Ge", 0.1262, 0.3793, 0.0397], ["Ge", 0.3842, 0.1274, 0.0411], ["Ge", 0.1274, 0.8823, 0.0463], ["Ge", 0.3764, 0.6191, 0.0436], ["Ge", 0.6211, 0.363, 0.039], ["Ge", 0.89, 0.138, 0.0391], ["Ge", 0.6338, 0.8781, 0.038], ["Ge", 0.8747, 0.6184, 0.0475], ["Ge", 0.0374, 0.2368, 0.9882], ["Ge", 0.2448, 0.01, 0.0008], ["Ge", 0.0091, 0.7412, 0.0089], ["Ge", 0.2187, 0.5372, 0.997], ["Ge", 0.5034, 0.2363, 0.9877], ["Ge", 0.7503, 0.0324, 0.996], ["Ge", 0.5302, 0.7124, 0.0003], ["Ge", 0.7464, 0.5052, 0.0012], ["Mg", 0.0894, 0.3877, 0.5314], ["Mg", 0.0367, 0.8919, 0.7401], ["O", 0.9535, 0.6592, 0.6384], ["Mg", 0.1454, 0.7951, 0.8238], ["O", 0.7758, 0.8064, 0.5703], ["Y", 0.7122, 0.1333, 0.6179], ["Y", 0.5761, 0.6232, 0.7442], ["O", 0.1766, 0.6197, 0.8059], ["Mg", 0.8886, 0.8278, 0.5226], ["Mg", 0.1169, 0.2043, 0.6019], ["Y", 0.4954, 0.2775, 0.6802], ["O", 0.9389, 0.2915, 0.772], ["O", 0.0105, 0.7197, 0.5318], ["O", 0.1244, 0.3867, 0.8449], ["O", 0.8135, 0.4407, 0.9572], ["O", 0.4596, 0.4373, 0.4755], ["O", 0.6205, 0.6233, 0.4596], ["O", 0.73, 0.0651, 0.548], ["Mg", 0.6077, 0.6671, 0.918], ["Y", 0.629, 0.8921, 0.5428], ["Y", 0.2782, 0.2762, 0.9358], ["O", 0.5549, 0.0205, 0.5988], ["Y", 0.7739, 0.712, 0.628], ["Y", 0.6049, 0.0261, 0.9142], ["O", 0.4377, 0.2261, 0.7418], ["O", 0.7138, 0.2115, 0.4785], ["Y", 0.8657, 0.1738, 0.5231], ["Mg", 0.0815, 0.2355, 0.8736], ["O", 0.6867, 0.7986, 0.7649], ["Y", 0.2025, 0.5548, 0.8728], ["Mg", 0.1869, 0.9208, 0.5949], ["Mg", 0.674, 0.4809, 0.6676], ["O", 0.903, 0.5691, 0.7901], ["Y", 0.8756, 0.5971, 0.7231], ["Mg", 0.3014, 0.5429, 0.7675], ["O", 0.1854, 0.8554, 0.7112], ["O", 0.0417, 0.2173, 0.5452], ["O", 0.3344, 0.9508, 0.6238], ["Mg", 0.3982, 0.5775, 0.6729], ["O", 0.7054, 0.9971, 0.8496], ["O", 0.6359, 0.8381, 0.9271], ["Y", 0.3557, 0.8291, 0.7539], ["Mg", 0.1879, 0.435, 0.6046], ["O", 0.9421, 0.795, 0.9643], ["Y", 0.8133, 0.2876, 0.8277], ["Mg", 0.6048, 0.1227, 0.8235], ["Mg", 0.519, 0.3307, 0.7837], ["Y", 0.5948, 0.8422, 0.8238], ["O", 0.4732, 0.7121, 0.7974], ["O", 0.2558, 0.0121, 0.5446], ["O", 0.3004, 0.9272, 0.9608], ["O", 0.5075, 0.9982, 0.792], ["O", 0.3578, 0.1825, 0.6516], ["O", 0.7071, 0.64, 0.6926], ["Mg", 0.1664, 0.1336, 0.5161], ["O", 0.0567, 0.5542, 0.7143], ["O", 0.7981, 0.0089, 0.944], ["O", 0.24, 0.4905, 0.9456], ["Mg", 0.8045, 0.8401, 0.9338], ["O", 0.0256, 0.466, 0.5815], ["O", 0.7408, 0.5198, 0.613], ["O", 0.1739, 0.7717, 0.8835], ["O", 0.5062, 0.2508, 0.5501], ["O", 0.5187, 0.4675, 0.6935], ["O", 0.5204, 0.0132, 0.4924], ["Y", 0.1186, 0.6999, 0.6711], ["Mg", 0.0166, 0.1305, 0.6763], ["O", 0.7977, 0.2841, 0.5741], ["Y", 0.3627, 0.6648, 0.5817], ["Y", 0.8506, 0.6171, 0.8512], ["O", 0.1149, 0.6514, 0.9815], ["O", 0.7025, 0.8825, 0.6576], ["O", 0.4603, 0.703, 0.6381], ["O", 0.8177, 0.4134, 0.6935], ["Mg", 0.9545, 0.4436, 0.9202], ["O", 0.0112, 0.92, 0.8003], ["O", 0.3857, 0.4377, 0.804], ["O", 0.4553, 0.6861, 0.9529], ["O", 0.3805, 0.6332, 0.8825], ["O", 0.2595, 0.9053, 0.8033], ["O", 0.2417, 0.5334, 0.6511], ["Y", 0.368, 0.3885, 0.5313], ["O", 0.4549, 0.8059, 0.5493], ["Y", 0.6316, 0.4029, 0.5754], ["O", 0.9512, 0.9939, 0.4932], ["O", 0.2179, 0.1849, 0.7999], ["O", 0.2376, 0.1705, 0.8818], ["O", 0.639, 0.1345, 0.6965], ["Mg", 0.0348, 0.7388, 0.9166], ["O", 0.9308, 0.7853, 0.7134], ["O", 0.6649, 0.675, 0.8591], ["O", 0.1473, 0.1415, 0.719], ["O", 0.6276, 0.12, 0.9791], ["Mg", 0.5224, 0.0741, 0.7384], ["O", 0.4611, 0.218, 0.8334], ["O", 0.4325, 0.9509, 0.7073], ["O", 0.2542, 0.2848, 0.5769], ["O", 0.6719, 0.2378, 0.8773], ["Y", 0.3867, 0.1203, 0.5885], ["O", 0.2501, 0.7442, 0.4889], ["Y", 0.898, 0.3833, 0.6253], ["O", 0.9534, 0.1522, 0.8449], ["O", 0.3532, 0.3889, 0.8875], ["O", 0.4647, 0.1844, 0.934], ["Mg", 0.5996, 0.1498, 0.5161], ["O", 0.0665, 0.4942, 0.4829], ["O", 0.6266, 0.3067, 0.6326], ["Mg", 0.2952, 0.313, 0.836], ["Mg", 0.4165, 0.5059, 0.9308], ["Mg", 0.3462, 0.8886, 0.5131], ["Mg", 0.2689, 0.2446, 0.7471], ["Y", 0.0624, 0.4586, 0.7836], ["Mg", 0.1474, 0.4273, 0.6888], ["Y", 0.3402, 0.0563, 0.8348], ["O", 0.1747, 0.7479, 0.605], ["Y", 0.5049, 0.8856, 0.6465], ["Y", 0.2621, 0.0281, 0.6791], ["O", 0.6581, 0.6245, 0.979], ["O", 0.2313, 0.5267, 0.548], ["Y", 0.7776, 0.8972, 0.7173], ["Y", 0.3497, 0.8109, 0.9106], ["O", 0.1258, 0.1152, 0.455], ["O", 0.3698, 0.8935, 0.4504], ["O", 0.8875, 0.3513, 0.4583], ["O", 0.1115, 0.0514, 0.6314], ["O", 0.0126, 0.5831, 0.8937], ["Mg", 0.1369, 0.6321, 0.5092], ["O", 0.4557, 0.9405, 0.876], ["O", 0.8668, 0.1908, 0.6552], ["Y", 0.7978, 0.2338, 0.7205], ["O", 0.3747, 0.649, 0.7268], ["O", 0.6174, 0.4832, 0.7865], ["O", 0.8403, 0.4288, 0.872], ["O", 0.4209, 0.3699, 0.9751], ["Y", 0.5084, 0.5522, 0.8399], ["O", 0.748, 0.8198, 0.4859], ["O", 0.1633, 0.1381, 0.9784], ["O", 0.0446, 0.2965, 0.9352], ["O", 0.9209, 0.0478, 0.7274], ["Y", 0.8926, 0.9671, 0.8509], ["Mg", 0.5046, 0.2948, 0.8862], ["Y", 0.0455, 0.1276, 0.7789], ["O", 0.4703, 0.5037, 0.5727], ["Mg", 0.0316, 0.6451, 0.5843], ["O", 0.6836, 0.2232, 0.7821], ["O", 0.0825, 0.3201, 0.6464], ["O", 0.2386, 0.2808, 0.4899], ["Mg", 0.715, 0.3837, 0.9102], ["O", 0.5738, 0.4755, 0.9028], ["O", 0.8957, 0.8004, 0.882], ["O", 0.2134, 0.4037, 0.7431]]}, "structure_after_r2scan": {"lattice_angstrom": [[11.361, 0.0, 0.0], [0.0, 11.361, 0.0], [0.0, 0.0, 32.446]], "sites_fractional": [["Ge", 0.0049, 0.0131, 0.4419], ["Ge", 0.2215, 0.2358, 0.4369], ["Ge", 0.9791, 0.4661, 0.4387], ["Ge", 0.2694, 0.7722, 0.4356], ["Ge", 0.4869, 0.9884, 0.438], ["Ge", 0.7642, 0.2722, 0.4321], ["Ge", 0.5189, 0.5183, 0.4372], ["Ge", 0.7178, 0.7362, 0.4414], ["Ge", 0.1169, 0.3724, 0.3916], ["Ge", 0.3764, 0.1333, 0.3969], ["Ge", 0.1174, 0.8752, 0.3964], ["Ge", 0.3766, 0.6256, 0.3947], ["Ge", 0.6263, 0.3863, 0.3917], ["Ge", 0.8735, 0.123, 0.3941], ["Ge", 0.6211, 0.8723, 0.3939], ["Ge", 0.8709, 0.6253, 0.4009], ["Ge", 0.9967, 0.2452, 0.3486], ["Ge", 0.2496, 0.0019, 0.3523], ["Ge", 0.996, 0.7464, 0.3526], ["Ge", 0.2497, 0.5, 0.3509], ["Ge", 0.5014, 0.2528, 0.3508], ["Ge", 0.7484, 0.9978, 0.3506], ["Ge", 0.4974, 0.7494, 0.3493], ["Ge", 0.7558, 0.5063, 0.3501], ["Ge", 0.125, 0.125, 0.3064], ["Ge", 0.375, 0.375, 0.3064], ["Ge", 0.125, 0.625, 0.3064], ["Ge", 0.375, 0.875, 0.3064], ["Ge", 0.625, 0.125, 0.3064], ["Ge", 0.875, 0.375, 0.3064], ["Ge", 0.625, 0.625, 0.3064], ["Ge", 0.875, 0.875, 0.3064], ["Ge", 0.0, 0.0, 0.2626], ["Ge", 0.25, 0.25, 0.2626], ["Ge", 0.0, 0.5, 0.2626], ["Ge", 0.25, 0.75, 0.2626], ["Ge", 0.5, 0.0, 0.2626], ["Ge", 0.75, 0.25, 0.2626], ["Ge", 0.5, 0.5, 0.2626], ["Ge", 0.75, 0.75, 0.2626], ["Ge", 0.125, 0.375, 0.2188], ["Ge", 0.375, 0.125, 0.2188], ["Ge", 0.125, 0.875, 0.2188], ["Ge", 0.375, 0.625, 0.2188], ["Ge", 0.625, 0.375, 0.2188], ["Ge", 0.875, 0.125, 0.2188], ["Ge", 0.625, 0.875, 0.2188], ["Ge", 0.875, 0.625, 0.2188], ["Ge", 0.0, 0.25, 0.1751], ["Ge", 0.25, 0.0, 0.1751], ["Ge", 0.0, 0.75, 0.1751], ["Ge", 0.25, 0.5, 0.1751], ["Ge", 0.5, 0.25, 0.1751], ["Ge", 0.75, 0.0, 0.1751], ["Ge", 0.5, 0.75, 0.1751], ["Ge", 0.75, 0.5, 0.1751], ["Ge", 0.125, 0.125, 0.1313], ["Ge", 0.375, 0.375, 0.1313], ["Ge", 0.125, 0.625, 0.1313], ["Ge", 0.375, 0.875, 0.1313], ["Ge", 0.625, 0.125, 0.1313], ["Ge", 0.875, 0.375, 0.1313], ["Ge", 0.625, 0.625, 0.1313], ["Ge", 0.875, 0.875, 0.1313], ["Ge", 0.9983, 0.004, 0.0878], ["Ge", 0.2539, 0.2499, 0.0855], ["Ge", 0.0024, 0.4938, 0.0885], ["Ge", 0.2535, 0.7503, 0.0877], ["Ge", 0.5045, 0.9965, 0.0854], ["Ge", 0.7529, 0.2531, 0.0853], ["Ge", 0.5012, 0.4915, 0.0864], ["Ge", 0.7484, 0.7521, 0.0871], ["Ge", 0.128, 0.3792, 0.041], ["Ge", 0.3836, 0.1257, 0.0419], ["Ge", 0.1258, 0.881, 0.0469], ["Ge", 0.3756, 0.6194, 0.044], ["Ge", 0.619, 0.3627, 0.0395], ["Ge", 0.8879, 0.1355, 0.0399], ["Ge", 0.6339, 0.8777, 0.038], ["Ge", 0.874, 0.6176, 0.0483], ["Ge", 0.0383, 0.2356, 0.9911], ["Ge", 0.2436, 0.0077, 0.0024], ["Ge", 0.0076, 0.7399, 0.0103], ["Ge", 0.2183, 0.5359, 0.9984], ["Ge", 0.4998, 0.2357, 0.9891], ["Ge", 0.7477, 0.0335, 0.9967], ["Ge", 0.5285, 0.7135, 0.0013], ["Ge", 0.7439, 0.5058, 0.003], ["Mg", 0.0829, 0.3903, 0.5323], ["Mg", 0.0258, 0.8917, 0.7402], ["O", 0.9494, 0.6587, 0.639], ["Mg", 0.1397, 0.7941, 0.8249], ["O", 0.7698, 0.8045, 0.5706], ["Y", 0.7093, 0.1311, 0.6159], ["Y", 0.5683, 0.6206, 0.7445], ["O", 0.1704, 0.618, 0.8071], ["Mg", 0.8849, 0.8261, 0.5231], ["Mg", 0.11, 0.2022, 0.6007], ["Y", 0.4927, 0.2731, 0.6808], ["O", 0.9345, 0.2904, 0.7726], ["O", 0.0084, 0.72, 0.5337], ["O", 0.1189, 0.3848, 0.8466], ["O", 0.809, 0.4422, 0.9586], ["O", 0.4619, 0.4401, 0.4775], ["O", 0.6181, 0.6248, 0.4586], ["O", 0.7271, 0.0641, 0.5467], ["Mg", 0.6025, 0.6662, 0.919], ["Y", 0.6247, 0.8908, 0.5425], ["Y", 0.274, 0.2734, 0.937], ["O", 0.5508, 0.0181, 0.598], ["Y", 0.7699, 0.71, 0.6287], ["Y", 0.6011, 0.0258, 0.9149], ["O", 0.4322, 0.2244, 0.7425], ["O", 0.708, 0.2141, 0.478], ["Y", 0.8606, 0.1754, 0.5216], ["Mg", 0.0758, 0.2331, 0.8743], ["O", 0.6757, 0.8017, 0.7643], ["Y", 0.1979, 0.5534, 0.8735], ["Mg", 0.1814, 0.9184, 0.5947], ["Mg", 0.6677, 0.4789, 0.6681], ["O", 0.8955, 0.5642, 0.7917], ["Y", 0.8679, 0.5962, 0.7246], ["Mg", 0.2949, 0.5396, 0.7685], ["O", 0.1768, 0.8539, 0.7126], ["O", 0.0367, 0.2183, 0.5439], ["O", 0.3285, 0.9491, 0.6236], ["Mg", 0.3909, 0.5741, 0.6736], ["O", 0.6998, 0.9947, 0.8507], ["O", 0.6321, 0.8374, 0.9298], ["Y", 0.3484, 0.826, 0.7546], ["Mg", 0.1837, 0.4326, 0.6055], ["O", 0.9391, 0.7913, 0.9656], ["Y", 0.8084, 0.2897, 0.8278], ["Mg", 0.6001, 0.1212, 0.8238], ["Mg", 0.5128, 0.3284, 0.7845], ["Y", 0.5883, 0.8412, 0.8239], ["O", 0.4679, 0.7083, 0.7984], ["O", 0.2505, 0.0111, 0.5444], ["O", 0.2969, 0.9263, 0.9618], ["O", 0.5003, 0.9973, 0.793], ["O", 0.3562, 0.1769, 0.6523], ["O", 0.7004, 0.6371, 0.6932], ["Mg", 0.1637, 0.1347, 0.5156], ["O", 0.0489, 0.5531, 0.7156], ["O", 0.796, 0.0087, 0.9453], ["O", 0.2363, 0.4881, 0.9472], ["Mg", 0.8014, 0.8393, 0.9352], ["O", 0.0208, 0.4637, 0.5834], ["O", 0.7351, 0.5176, 0.6135], ["O", 0.1702, 0.7696, 0.8848], ["O", 0.5012, 0.2487, 0.5501], ["O", 0.5124, 0.4643, 0.6943], ["O", 0.5193, 0.0104, 0.4912], ["Y", 0.1136, 0.6974, 0.6723], ["Mg", 0.0154, 0.139, 0.6752], ["O", 0.7928, 0.2825, 0.5736], ["Y", 0.3582, 0.6634, 0.582], ["Y", 0.8459, 0.6159, 0.8526], ["O", 0.116, 0.6508, 0.9843], ["O", 0.6948, 0.8781, 0.6573], ["O", 0.4519, 0.7009, 0.6388], ["O", 0.8117, 0.411, 0.694], ["Mg", 0.9506, 0.4419, 0.9217], ["O", 0.0072, 0.9198, 0.8013], ["O", 0.3793, 0.4367, 0.8057], ["O", 0.4513, 0.6861, 0.9546], ["O", 0.3768, 0.631, 0.8844], ["O", 0.2576, 0.9008, 0.8055], ["O", 0.2335, 0.5295, 0.6527], ["Y", 0.3638, 0.3867, 0.5316], ["O", 0.4491, 0.8046, 0.5491], ["Y", 0.6259, 0.4011, 0.5757], ["O", 0.9489, 0.9945, 0.4922], ["O", 0.213, 0.1822, 0.8009], ["O", 0.2314, 0.1674, 0.8836], ["O", 0.6346, 0.128, 0.6985], ["Mg", 0.0298, 0.7389, 0.9169], ["O", 0.9188, 0.7852, 0.7143], ["O", 0.6603, 0.6749, 0.8603], ["O", 0.1429, 0.1393, 0.7193], ["O", 0.6263, 0.1224, 0.9805], ["Mg", 0.5139, 0.0705, 0.739], ["O", 0.4562, 0.216, 0.8347], ["O", 0.4249, 0.9471, 0.7076], ["O", 0.2485, 0.2828, 0.5772], ["O", 0.6677, 0.2367, 0.8786], ["Y", 0.3818, 0.1179, 0.5888], ["O", 0.2441, 0.7438, 0.488], ["Y", 0.8903, 0.3808, 0.626], ["O", 0.947, 0.1518, 0.8455], ["O", 0.3496, 0.3852, 0.8892], ["O", 0.4608, 0.1827, 0.9358], ["Mg", 0.5944, 0.1491, 0.5152], ["O", 0.0598, 0.4938, 0.4833], ["O", 0.6224, 0.3027, 0.6327], ["Mg", 0.2906, 0.3108, 0.8374], ["Mg", 0.4126, 0.5036, 0.932], ["Mg", 0.3399, 0.8871, 0.5129], ["Mg", 0.2633, 0.2422, 0.7479], ["Y", 0.0561, 0.4567, 0.7847], ["Mg", 0.1387, 0.4244, 0.69], ["Y", 0.3353, 0.0543, 0.8358], ["O", 0.1718, 0.7454, 0.6066], ["Y", 0.4985, 0.884, 0.6462], ["Y", 0.2552, 0.0242, 0.6792], ["O", 0.6548, 0.6251, 0.9814], ["O", 0.2251, 0.5253, 0.5484], ["Y", 0.7675, 0.9011, 0.7168], ["Y", 0.3455, 0.8095, 0.9113], ["O", 0.1262, 0.1131, 0.4545], ["O", 0.3645, 0.8938, 0.4503], ["O", 0.8839, 0.3499, 0.4581], ["O", 0.1061, 0.0508, 0.6307], ["O", 0.0087, 0.5819, 0.8956], ["Mg", 0.1322, 0.6321, 0.5091], ["O", 0.4523, 0.9406, 0.8776], ["O", 0.8596, 0.1888, 0.6551], ["Y", 0.7926, 0.2305, 0.721], ["O", 0.3674, 0.6464, 0.7277], ["O", 0.6111, 0.4816, 0.7874], ["O", 0.8359, 0.4283, 0.8737], ["O", 0.4163, 0.3685, 0.977], ["Y", 0.5038, 0.5517, 0.8408], ["O", 0.7456, 0.8166, 0.486], ["O", 0.16, 0.1352, 0.9804], ["O", 0.0387, 0.2938, 0.9384], ["O", 0.9133, 0.0486, 0.7287], ["Y", 0.8872, 0.9671, 0.8515], ["Mg", 0.5004, 0.2922, 0.8872], ["Y", 0.0397, 0.1264, 0.7794], ["O", 0.4629, 0.4994, 0.5746], ["Mg", 0.0299, 0.6433, 0.5855], ["O", 0.6793, 0.2224, 0.7831], ["O", 0.0747, 0.3132, 0.6478], ["O", 0.2406, 0.2781, 0.4888], ["Mg", 0.7108, 0.3822, 0.9116], ["O", 0.5703, 0.4755, 0.9048], ["O", 0.8914, 0.8008, 0.8832], ["O", 0.2061, 0.4011, 0.7443]]}, "definitions": "The barrier for holes is the channel's valence edge less the insulator's, and that for electrons is the insulator's conduction edge less the channel's. By our own rule, the glass's valence edge passes over one filled level for every 20 anions, which in oxides usually puts it 0.2 to 0.7 eV under the highest, and with nitrogen can put it further. Its conduction edge passes over up to as many empty levels that are spread over fewer than ten atoms.", "run_times": ["r²SCAN and HSE06 on the channel's crystal in our DFT code (8 atoms): 44 s on 16 vCPUs (Intel Xeon).", "melt, quench and vibrations of the glass with PET-MAD, 6 runs (108 atoms): 1,428 to 1,977 s each on 4 vCPUs (AMD EPYC).", "r²SCAN relaxation of the glass in our DFT code, 6 runs (108 atoms): 84 to 479 s each on 16 vCPUs (AMD EPYC, Intel Xeon).", "levels of the glass in our DFT code, once with HSE06 and twice with dielectric-dependent PBE0, 6 runs (108 atoms): 195 to 563 s each on 16 vCPUs (AMD EPYC, Intel Xeon).", "melt and quench of the insulator on the channel with PET-MAD, 10 runs (239 atoms): 524 to 2,145 s each on 16 vCPUs (AMD EPYC, Intel Xeon).", "r²SCAN relaxation of the stack in our DFT code, 10 runs (239 atoms): 228 to 944 s each on 16 vCPUs (AMD EPYC, Intel Xeon)."]}